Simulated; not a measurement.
{"formula": "Sr5Nb4O15", "space_group": "P-3c1", "property": "Seebeck coefficient against doping and temperature", "of": {"carriers": "electrons"}, "method": {"name": "Boltzmann equation at a constant relaxation time, on r²SCAN's bands with spin–orbit coupling", "program": "The DFT code and BoltzTraP2 26.3.1", "known_error": "In our only tests with gaps over 1 eV in r²SCAN, on three oxides and TiCoSb, whose gaps reach 2.2 eV, it fell short of all 14 measured coefficients, typically by a third. Our checks add no k-points between the lines that a note describes, so a value can occasionally be off by several times what they show, above all where many bands cross near an edge, as in a supercell."}, "notes": ["Each mass is that of one parabolic band with as many electrons and the same conductivity or Seebeck coefficient.", "While one sign of carrier conducts, the coefficient depends on how the relaxation time changes with energy, and not on its length. The second set of values has scattering in proportion to the density of states, which in doped crystals missed measurements by more, nearly always falling short, and sometimes had the wrong sign.", "Doping only moves the Fermi level in the static crystal's bands, which is crude at 10²¹ per cm³. Phonon drag and polarons are left out, and whether the crystal can be so doped or so heated isn't calculated.", "The remaining notes are on the crystal's structure and ground state.", "In a wide-gap oxide of Ti, V, Nb, Ta, Mo or W, the gap in r²SCAN is typically 0 to 15% below the measured edge of absorption, by our tests."], "caution": "Some of these results are doubtful; see the notes after them.", "values": {"net_doping_per_cm3": [1e+18, 1e+19, 1e+20, 1e+21], "seebeck_coefficient_microvolt_per_K": {"300 K": [-584, -388, -217, -133], "600 K": [-746, -548, -355, -181], "900 K": [-798, -599, -402, -209]}, "seebeck_coefficient_with_scattering_by_density_of_states_microvolt_per_K": {"300 K": [-489, -293, -118, -56], "600 K": [-635, -438, -251, -135], "900 K": [-737, -540, -347, -192]}, "seebeck_coefficient_by_axis_microvolt_per_K": {"a": {"300 K": [-586, -391, -219, -134], "600 K": [-747, -549, -356, -181], "900 K": [-798, -600, -403, -209]}, "c": {"300 K": [null, null, null, null], "600 K": [null, null, null, null], "900 K": [null, null, null, null]}}, "conductivity_over_relaxation_time_1e18_per_ohm_m_s": {"300 K": [0.014, 0.14, 1.3, 12], "600 K": [0.012, 0.12, 1.2, 12], "900 K": [0.011, 0.11, 1.1, 11]}, "conductivity_over_relaxation_time_by_axis_1e18_per_ohm_m_s": {"a": {"300 K": [0.021, 0.21, 1.9, 18], "600 K": [0.018, 0.18, 1.8, 17], "900 K": [0.017, 0.17, 1.7, 17]}, "c": {"300 K": [null, null, null, null], "600 K": [null, null, null, null], "900 K": [null, null, null, null]}}, "fermi_level_above_the_conduction_band_bottom_eV": {"300 K": [-0.11, -0.05, 0.02, 0.13], "600 K": [-0.29, -0.17, -0.05, 0.1], "900 K": [-0.5, -0.32, -0.14, 0.06]}, "conductivity_mass_in_electron_masses": {"300 K": [1.9, 2.0, 2.2, 2.4], "600 K": [2.3, 2.3, 2.4, 2.4], "900 K": [2.5, 2.5, 2.5, 2.5]}, "seebeck_mass_in_electron_masses": {"300 K": [2.0, 2.0, 2.4, 5.2], "600 K": [3.5, 3.5, 3.7, 4.1], "900 K": [3.5, 3.5, 3.5, 3.5]}, "highest_power_factor_over_relaxation_time_1e10_W_per_m_K2_s": {"300 K": 21, "600 K": 38, "900 K": 49}, "doping_at_that_power_factor_per_cm3": {"300 K": 1e+21, "600 K": 1e+21, "900 K": 1e+21}, "seebeck_coefficient_at_that_power_factor_microvolt_per_K": {"300 K": -133, "600 K": -181, "900 K": -209}, "gap_of_these_bands_eV": 3.4}, "structure": {"cell": {"a": 5.671, "c": 22.955}, "sites": [["Sr", "2a", 0, 0, 0.25], ["Sr", "4d", "1/3", "2/3", 0.0297], ["Sr", "4d", "1/3", "2/3", 0.3584], ["Nb", "4c", 0, 0, 0.0906], ["Nb", "4d", "1/3", "2/3", 0.1972], ["O", "6f", 0.4571, 0, 0.25], ["O", "12g", 0.1025, 0.3322, 0.4444], ["O", "12g", 0.12, 0.3321, 0.6539]], "relaxed_in": "r²SCAN", "starting_structure": "a measured one from the Crystallography Open Database"}, "ground_state": {"method": "r²SCAN", "program": "dft", "energy_above_hull_meV_per_atom": 0, "magnetic_order": "none"}, "notes_on_the_results": {"notes": ["The bands have a gap of 3.40 eV, against a gap of 3.42 eV without spin–orbit coupling.", "The sums count the calculated bands' states within 1.2 eV of the band edges, with BoltzTraP2's limit on the Fermi function's argument (fd._FD_XMAX) set to 60. For the second set, our script finds the mean squared velocity at each energy in bins of 0.005 meV, on up to eight randomly shifted k-meshes.", "BoltzTraP2 interpolated the bands from 116 k-points that symmetry leaves distinct, and misses further points near the edges by about 3 meV. The crystal's lattice planes lie up to 23.0 Å apart, so each k-point near a band edge was put on a line of 16 across the zone, at right angles to those planes. As a check, the sums were repeated with lines of half as many, and with a Fourier series that is smoother from one line to the next, each time with other random shifts. That changes the given tables of Seebeck coefficients and conductivities by 5% or less, with a coefficient's size taken as at least 86 μV/K and at most 500. Any that it changes by over 5%, or doesn't give, is null, as is an axis's coefficient wherever its conductivity is. So is any mass or power factor that rests on one, or itself changes by over 10%, or whose best doping isn't settled.", "The values without an axis are for grains of all orientations side by side. It can conduct under 5% as well along c as it does at best, so the coefficient there is of little use.", "The highest power factor is sought among the dopings of 10¹⁷ to 10²¹ per cm³ that give the coefficient the carriers' own sign, and leave the Fermi level within 0.5 eV of the gap. At 300, 600 and 900 K it is still rising at one of those limits."]}, "run_times": {"this_property": ["r²SCAN+SOC single point with band energies, 2 runs (48 atoms, 16 k-points): 40 s (bands at 16 k-points) and 76 s (bands at 37 k-points) on 16 vCPUs (AMD EPYC).", "r²SCAN+SOC single point with band energies (48 atoms, 16 k-points, bands at 101 k-points): 10 min on 16 vCPUs (Intel Xeon).", "BoltzTraP2, band interpolation and Boltzmann transport, 3 runs (48 atoms, 47 bands): from 40 s (60 irreducible k-points) to 2.3 min (116 irreducible k-points) on 4 vCPUs (AMD EPYC), summing to 4.4 min.", "Together these used 3.6 vCPU-hours."]}}